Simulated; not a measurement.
{"formula": "PdO2", "space_group": "Pnnm", "property": "band gap", "method": {"name": "HSE06, without phonons or spin–orbit coupling, but for the values that name the coupling", "program": "dft", "known_error": "We have no test on such crystals, and in our tests on nine compounds of Pd, Pt or Ir without moments, none an oxide, fluoride or chloride, HSE06 missed the measured gap by 0.3 eV on average, either way."}, "notes": ["HSE06's band edges were sought on its k-mesh, at points where the ground state's bands lie at or near their edges, and where its own levels pointed to a narrower gap. So a place that symmetry doesn't fix is usually taken from those bands, and is only rough.", "Coordinates of k are in the reciprocal axes of the conventional cell."], "values": {"band_gap_eV": 1.4, "gap_type": "indirect", "valence_top_at": "near k = (0, 0, 0.42)", "conduction_bottom_at": "Γ", "least_direct_gap_eV": 1.87, "least_direct_gap_at": "near k = (0.22, 0.12, 0.49)", "band_gap_with_spin_orbit_eV": 1.41}, "structure": {"cell": {"a": 4.499, "b": 4.507, "c": 3.092}, "sites": [["Pd", "2a", 0, 0, 0], ["O", "4g", 0.3599, 0.2576, 0]], "relaxed_in": "r²SCAN", "starting_structure": "a calculated one from the Open Quantum Materials Database"}, "ground_state": {"method": "r²SCAN", "program": "dft", "energy_above_hull_meV_per_atom": 0, "band_gap_eV": 0.43, "magnetic_order": "none"}, "notes_on_the_results": {"notes": ["The gap with spin–orbit coupling is HSE06's, plus the 0.01 eV that the coupling adds to the gap in r²SCAN on this structure."]}, "run_times": {"this_property": ["HSE06 single point with band energies (6 atoms, 250 k-points, bands at 10 k-points): 14 s on 16 vCPUs (AMD EPYC).", "r²SCAN+SOC single point with band energies (6 atoms, 240 k-points, with a search for the band edges over many further k-points): 9 s on 16 vCPUs (AMD EPYC).", "Together these used 6.1 vCPU-minutes.", "Of these, the runs added for a study of the band edges with spin–orbit coupling (methods run: r²SCAN+SOC) used 2.4 vCPU-minutes.", "A calculation may also rest on runs that weren't added for it."]}}